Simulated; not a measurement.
{"formula": "Nb4InC2S", "space_group": "P-6m2", "property": "orbital make-up of the electronic states", "method": {"name": "r²SCAN, with Löwdin's projections of the states", "program": "our DFT code", "known_error": "In our tests on 61 crystals, our DFT code and VASP agreed within 0.05 eV on a centre and 1 point on a share nine times in ten, but another choice of orbitals often changes a share by 10 to 60% of itself, and typically moves a centre by 0.1 eV, or by 0.3 for an early metal's d and 0.7 for a metal's p."}, "notes": ["Our DFT code projects the states on free atoms' orbitals, made orthogonal by Löwdin's method, and our own script averages over energy, so counts and shares are approximate.", "A shell's centre is the mean energy of the middle 80% of its filled states, over all its element's atoms, and its marks are the means around their 10% and 90% points. Its count includes its share of the bonds, so a formally empty shell has one too.", "Energies are from the Fermi level, and states are counted down to −17 eV. A shell may have gaps between its marks, so its centre is a mean and needn't be a level. Weight in a distant band can pull a mark far out, and the centre too.", "Densities of states are of both spins, and are converged to about 5%, except beside narrow peaks and in dips. Those at the Fermi level are averaged over about 0.1 eV, so beside a steep edge they take in its tail.", "The rest of the states lies in shells that aren't named, such as most elements' outer s, or in no orbital, as between the atoms. Most metals' empty p shells aren't projected on, so their neighbours' counts and shares take in part of that weight.", "These states are calculated without spin–orbit coupling, which would split In 5p."], "structure": {"cell": {"a": 3.248, "c": 12.966}, "sites": [["Nb", "2g", 0, 0, 0.3624], ["Nb", "2h", "1/3", "2/3", 0.1855], ["In", "1a", 0, 0, 0], ["C", "2i", "2/3", "1/3", 0.2709], ["S", "1d", "1/3", "2/3", 0.5]], "relaxed_in": "r²SCAN", "starting_structure": "a calculated one from the Open Quantum Materials Database"}, "values": {"filled_shells": {"Nb 4d": {"electrons_per_atom": 4.1, "centre_eV": -3.63, "lower_mark_eV": -8.7, "upper_mark_eV": -0.6}, "In 5s": {"electrons_per_atom": 1.1, "centre_eV": -5.95, "lower_mark_eV": -8.6, "upper_mark_eV": -3.0}, "In 5p": {"electrons_per_atom": 2.1, "centre_eV": -3.17, "lower_mark_eV": -7.2, "upper_mark_eV": -1.2}, "C 2p": {"electrons_per_atom": 3.2, "centre_eV": -4.88, "lower_mark_eV": -6.2, "upper_mark_eV": -3.6}, "S 3p": {"electrons_per_atom": 4.5, "centre_eV": -5.9, "lower_mark_eV": -7.7, "upper_mark_eV": -3.4}}, "states_at_the_fermi_level_per_eV_per_atom": 0.35, "mean_states_per_eV_per_atom_in_ranges_from_the_fermi_level": {"−1.5 to 0 eV": 0.34, "−0.3 to 0 eV": 0.42, "0 to 0.3 eV": 0.39, "0 to 1.5 eV": 0.6}, "shares_at_the_fermi_level_percent": {"Nb 4d": 80, "C 2p": 5, "In 5p": 5, "S 3p": 3, "In 5s": 1, "the rest": 5}, "states_at_the_fermi_level_per_eV_per_atom_of_its_element": {"Nb 4d": 0.56, "In 5s": 0.042, "In 5p": 0.14, "C 2p": 0.076, "S 3p": 0.089}}, "ground_state": {"method": "r²SCAN", "program": "our DFT code", "energy_above_hull_meV_per_atom": 3, "magnetic_order": "none"}, "notes_on_the_results": {"notes": ["Within 1.5 eV of the Fermi level the density of states, per eV and atom and averaged over about 0.1 eV, is highest (0.88) at the upper end of that range. Within 1.5 eV of the Fermi level it is lowest (0.25) at −1.30 eV."]}, "run_times": {"this_property": ["Our DFT code, r²SCAN single point with density of states (8 atoms, 507 k-points, 2,645-point k-mesh for the density of states): 46 s on 4 vCPUs (AMD EPYC)."]}}